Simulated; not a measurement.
{"capacitor": "A film of tetragonal (P4mm) KNbO₃ (001), 17 cation planes thick, ending in KO, at the polar bulk's lattice, between IrO₂-ended SrIrO₃(001) electrodes", "model": "It's a periodic stack at 0 K, which starts as one domain with abrupt, coherent interfaces, though the search may move their outermost anions. One slab of the electrode joins the film's top to the next image's bottom, which shorts the capacitor. The cell's area is 15.8 Å², each plane has 1 of the film's cations, and the electrodes are strained onto it. All but three planes at each face of the film move sideways as one, so in its middle the octahedra can't tilt, nor the film polarise in its plane. Each electrode is centred on the fourfold axis of a simple perovskite's cell, and the stack is held to whatever symmetry it has.", "method": "Plane-wave PAW DFT in VASP 6.6.1 at 520 eV, with 6 irreducible k-points, Gaussian smearing of 0.15 eV and no spin. For each face the learned potential PET-MAD proposed structures, from the registries that keep a simple perovskite's fourfold axis, at one orientation of the electrode. The whole stack's atoms and its third cell vector were then relaxed in r²SCAN+rVV10, with PET-MAD proposing the steps. Every other method is a single point on that structure. A barrier is the distance from the Fermi level to the film's band edge, extrapolated to its outermost cations along the straight line of the electrostatic potential at its middle's atoms, whose slope is the field. In a polar (001) fluorite that line is fitted with a tail from each face, which falls to 31% a plane, so its field is the one that the middle would have without the faces' distortions. r²SCAN+rVV10's edges are those of a crystal that repeats the film's middle, on a Γ-centred mesh and without spin–orbit coupling. Each other method's edges are those, moved by its difference from r²SCAN+rVV10 in the bulk. r²SCAN+rVV10, PBEsol, LDA and RPBE, whose gaps are too small, are each self-consistent in the whole stack, as is TASK, whose gap is wider. The values with HSE06's edges keep r²SCAN+rVV10's potential and Fermi level in the stack. The polarisation is the Berry phase of the crystal that repeats the middle, and the displacement field adds the electrons' response to the film's field, by PBEsol's optical permittivity. A layer's offset is null where it lacks a fifth or more of the bulk's anions. A contact is a pair within 1.2 times the sum of its covalent radii, and isn't a bond where anions lie between two metals.", "known_errors": "These ideal interfaces miss our marks against measured ones, which are rough, oxidised and full of defects. Our 52 barriers with HSE06's edges are a mean of 0.6 eV (28%) off, counting three that we couldn't calculate as wholly wrong, and their changes between electrodes 0.47 eV (94%), with 71% of signs right. In GaN the Fermi level always came out too near the valence band, by up to 1.2 eV. In our own tests, HSE06 in the whole stack differed from its edges alone by a mean of 0.15 eV, and by up to 0.7 (25%). An electrode twice as thick moved two stacks' barriers by up to 0.07 eV (3%), and Quantum ESPRESSO matched VASP's PBEsol barriers to a mean of 0.01 eV (under 1%). The barriers' changes on switching also miss our mark. Eight are a mean of 0.7 eV (130%) from measured ones, which is worse than guessing no change. SrRuO₃'s screening length on BaTiO₃ is 2.1 and 3.4 times two measured ones. An electrode twice as thick moved two stacks' changes by 0.05 eV (14 and 10%). Faces of nearly the same energy can have very different barriers, and the search can miss a lower one. Between HfO₂, Hf₀.₅Zr₀.₅O₂ and ZrO₂ on one electrode, beyond the usual shift between those films, 30% of the barriers differed by over 0.25 eV (14% of their mean), and the worst by 2.5 eV, which can reverse the change on switching. So such a difference may come from the face that was found, and not from the film or electrode.", "numerical_checks": "The relaxation took 7 DFT points, and left a largest force of 0.026 eV/Å. A single point with spin ended with moments of up to 0.81 µB, on Ir, and an energy 0.280 eV a cell lower. A finer k-mesh moves PBEsol's barriers by up to 0.017 eV (1.1% of its gap), and the voltage across the film from -0.844 to -0.855 V (by 1%). Spin moves r²SCAN+rVV10's barriers by up to 0.107 eV (5.4% of its gap), and the voltage across the film from -0.887 to -0.935 V (by 5%).", "doubts": ["Some of these results are doubtful; see the notes after them."], "the_film's_bulk": {"lattice": "stress-free", "atoms_in_its_cell": 5, "that_cell's_r²SCAN+rVV10_edges_A": [3.97, 3.97, 4.063], "angles_deg": [90.0, 90.0, 90.0], "gaps_eV": {"r²SCAN+rVV10": 1.98, "PBEsol": 1.55, "LDA": 1.53, "RPBE": 1.64, "TASK": 2.44, "HSE06": 2.91}, "the_polar_phase's_r²SCAN+rVV10_polarisation_across_the_film_uC_per_cm2": 37.8, "its_PBEsol_optical_permittivity": 5.02}, "the_electrodes": {"crystal": "cubic perovskite SrIrO₃", "face": "IrO₂-ended SrIrO₃(001)", "r²SCAN+rVV10_bulk_a_b_c_A": [3.96, 3.96, 3.96], "principal_strains_to_fit_the_film_percent": [0.2, 0.2], "atomic_planes": 7, "atoms_in_its_first_plane": {"Ir": 1, "O": 2}}, "on_switching": {"about": "The downward state is the upward one inverted. Each electrode keeps one registry in both polarities, but its bonding can change. The effective screening length is ε₀ times the barrier's change over the displacement field's, and is negative where that bonding outweighs the imperfect screening.", "either_electrode": {"electron_barrier_with_the_polarisation_pointing_away_less_towards_it_eV": {"r²SCAN+rVV10": 0.89, "PBEsol": 0.84, "LDA": 0.83, "RPBE": 0.85, "TASK": 1.0, "the_methods_agree_in_sign": "yes", "PBEsol_on_a_finer_k-mesh": 0.85, "r²SCAN+rVV10_with_spin": 0.94}, "r²SCAN+rVV10_effective_screening_length_A": 0.2}}, "polarised_upwards": {"outcome": "It stays polar, with 55% of the bulk's polarisation across its middle.", "between_the_outermost_cation_planes_A": 32.15, "barriers_at_the_bottom_and_top_eV": {"HSE06's edges on r²SCAN+rVV10's line-up": {"for_electrons": [1.53, 0.64], "for_holes": [1.37, 2.26]}, "r²SCAN+rVV10": {"for_electrons": [1.3, 0.42], "for_holes": [0.67, 1.55]}, "PBEsol": {"for_electrons": [0.97, 0.12], "for_holes": [0.57, 1.42]}, "LDA": {"for_electrons": [0.94, 0.11], "for_holes": [0.57, 1.4]}, "RPBE": {"for_electrons": [1.04, 0.18], "for_holes": [0.6, 1.45]}, "TASK": {"for_electrons": [1.64, 0.63], "for_holes": [0.8, 1.8]}, "PBEsol_on_a_finer_k-mesh": {"for_electrons": [0.98, 0.13], "for_holes": [0.56, 1.41]}, "r²SCAN+rVV10_with_spin": {"for_electrons": [1.25, 0.31], "for_holes": [0.73, 1.66]}}, "upward_field_in_the_film_MV_per_cm": {"r²SCAN+rVV10": -2.8, "PBEsol": -2.6, "LDA": -2.6, "RPBE": -2.7, "TASK": -3.1}, "r²SCAN+rVV10_in_the_middle": {"upward_polarisation_of_its_structure_at_no_field_uC_per_cm2": 20.8, "upward_displacement_field_uC_per_cm2": 19.6, "strain_across_the_film_percent": -1.3}, "r²SCAN+rVV10_cation_planes_from_the_bottom": {"height_A": [0.0, 2.05, 4.02, 6.06, 8.02, 10.08, 12.04, 14.09, 16.05, 18.1, 20.06, 22.11, 24.07, 26.12, 28.09, 30.12, 32.15], "cations'_offset_above_their_layer's_anions_A": [-0.01, 0.07, 0.05, 0.08, 0.04, 0.08, 0.05, 0.08, 0.05, 0.08, 0.04, 0.09, 0.04, 0.08, 0.05, 0.07, 0.12], "that_offset_in_the_bulk_A": [0.11, 0.16, 0.11, 0.16, 0.11, 0.16, 0.11, 0.16, 0.11, 0.16, 0.11, 0.16, 0.11, 0.16, 0.11, 0.16, 0.11], "states_at_the_Fermi_level_per_eV_and_cation": [0.025, 0.022, 0.0019, 0.00091, 3.6e-05, 6.1e-05, 1.3e-06, 2.9e-06, 2.8e-07, 4.3e-06, 6.3e-07, 7.6e-05, 1.4e-05, 0.001, 0.0014, 0.029, 0.013], "cations'_mean_Bader_charge_e": [0.84, 2.85, 0.83, 2.87, 0.83, 2.87, 0.83, 2.87, 0.83, 2.87, 0.83, 2.87, 0.83, 2.87, 0.83, 2.84, 0.84]}, "r²SCAN+rVV10_interfaces": {"bottom": {"outermost_cations_to_the_electrode's_first_plane_A": 2.06, "that_plane's_buckling_A": 0.23, "outermost_non-metals'_heights_beyond_those_cations_A": {"O": [-0.01]}, "contacts_from_the_film_to_the_electrode": [{"pair": "O–Ir", "per_nm2": 6.3, "shortest_and_mean_A": [1.92, 1.92]}, {"pair": "K–O", "per_nm2": 25.4, "shortest_and_mean_A": [2.92, 2.92]}, {"pair": "K–Ir", "per_nm2": 25.4, "shortest_and_mean_A": [3.39, 3.39]}, {"pair": "K–Sr", "per_nm2": 6.3, "shortest_and_mean_A": [3.88, 3.88]}], "Bader_charge_of_the_electrode's_nearer_half_e_per_nm2": 0.63, "outermost_non-metals'_mean_Bader_charges_e": {"O": -1.05}, "search": "Of 2 structures relaxed on PET-MAD, no other was distinct and low enough to try in DFT."}, "top": {"outermost_cations_to_the_electrode's_first_plane_A": 2.02, "that_plane's_buckling_A": 0.25, "outermost_non-metals'_heights_beyond_those_cations_A": {"O": [-0.12]}, "contacts_from_the_film_to_the_electrode": [{"pair": "O–Ir", "per_nm2": 6.3, "shortest_and_mean_A": [1.97, 1.97]}, {"pair": "K–O", "per_nm2": 25.4, "shortest_and_mean_A": [2.89, 2.89]}, {"pair": "K–Ir", "per_nm2": 25.4, "shortest_and_mean_A": [3.36, 3.36]}, {"pair": "K–Sr", "per_nm2": 6.3, "shortest_and_mean_A": [3.83, 3.83]}], "Bader_charge_of_the_electrode's_nearer_half_e_per_nm2": 0.1, "outermost_non-metals'_mean_Bader_charges_e": {"O": -1.09}, "search": "Of 2 structures relaxed on PET-MAD, no other was distinct and low enough to try in DFT."}}, "r²SCAN+rVV10_structure": {"formula": "K9O36Nb8Ir4Sr3", "cell_A": [[3.97, 0.0, 0.0], [0.0, 3.97, 0.0], [0.0, 0.0, 47.901]], "atoms_x_y_z_A": "O 0.00 1.98 -6.01; O 1.98 0.00 -6.01; Ir 1.98 1.98 -5.92; O 1.98 1.98 -3.97; Sr 0.00 0.00 -3.88; O 0.00 1.98 -2.14; O 1.98 0.00 -2.14; Ir 1.98 1.98 -1.91; K 0.00 0.00 0.00; O 1.98 1.98 0.01; O 1.98 0.00 1.98; O 0.00 1.98 1.98; Nb 1.98 1.98 2.05; O 1.98 1.98 3.97; K 0.00 0.00 4.02; O 1.98 0.00 5.98; O 0.00 1.98 5.98; Nb 1.98 1.98 6.06; O 1.98 1.98 7.98; K 0.00 0.00 8.02; O 1.98 0.00 9.99; O 0.00 1.98 9.99; Nb 1.98 1.98 10.08; O 1.98 1.98 11.99; K 0.00 0.00 12.04; O 1.98 0.00 14.00; O 0.00 1.98 14.00; Nb 1.98 1.98 14.09; O 1.98 1.98 16.01; K 0.00 0.00 16.05; O 1.98 0.00 18.02; O 0.00 1.98 18.02; Nb 1.98 1.98 18.10; O 1.98 1.98 20.02; K 0.00 0.00 20.06; O 1.98 0.00 22.02; O 0.00 1.98 22.02; Nb 1.98 1.98 22.11; O 1.98 1.98 24.03; K 0.00 0.00 24.07; O 1.98 0.00 26.03; O 0.00 1.98 26.03; Nb 1.98 1.98 26.12; O 1.98 1.98 28.04; K 0.00 0.00 28.09; O 1.98 0.00 30.04; O 0.00 1.98 30.04; Nb 1.98 1.98 30.12; O 1.98 1.98 32.03; K 0.00 0.00 32.15; Ir 1.98 1.98 34.00; O 0.00 1.98 34.24; O 1.98 0.00 34.24; Sr 0.00 0.00 35.97; O 1.98 1.98 36.04; Ir 1.98 1.98 38.00; O 0.00 1.98 38.09; O 1.98 0.00 38.09; Sr 0.00 0.00 39.99; O 1.98 1.98 39.99"}}, "notes_on_the_results": {"doubts": ["In this stack, spin moves r²SCAN+rVV10's barriers by up to 0.107 eV (5.4% of its gap), and the voltage across the film from -0.887 to -0.935 V (by 5%).", "In this stack, in PBEsol, LDA and RPBE a band edge at a face is within 0.3 eV of the Fermi level or past it, which may pin those methods there."]}, "run_times": ["r²SCAN+rVV10 relaxation of the film's bulk crystal in VASP (5 atoms): 540 s on 32 vCPUs (AMD EPYC).", "r²SCAN+rVV10, PBEsol, LDA, RPBE, TASK band edges of the film's bulk crystal in VASP (5 atoms): 44 s on 32 vCPUs (AMD EPYC).", "HSE06 band edges of the film's bulk crystal in VASP (5 atoms): 736 s on 32 vCPUs (AMD EPYC).", "r²SCAN+rVV10 Berry phases and PBEsol optical permittivity of the film's bulk crystal in VASP (5 atoms): 486 s on 32 vCPUs (AMD EPYC).", "r²SCAN+rVV10 relaxation of an electrode's bulk crystal in VASP (5 atoms): 329 s on 16 vCPUs (AMD EPYC).", "search for an interface's structure with the learned potential PET-MAD, 2 runs (35 atoms): 35 to 47 s each on 8 vCPUs (AMD EPYC, Intel Xeon).", "first relaxation of a capacitor with the learned potential PET-MAD (60 atoms): 12 s on 8 vCPUs (Intel Xeon).", "r²SCAN+rVV10 relaxation of a capacitor in VASP, with steps from PET-MAD (60 atoms): 1,924 s on 32 vCPUs (Intel Xeon).", "r²SCAN+rVV10 single point of a capacitor in VASP, with Bader charges by critic2 (60 atoms): 412 s on 32 vCPUs (AMD EPYC).", "PBEsol, LDA, RPBE single points of a capacitor in VASP (60 atoms): 808 s on 32 vCPUs (AMD EPYC).", "PBEsol single point of a capacitor in VASP (60 atoms): 295 s on 32 vCPUs (AMD EPYC).", "r²SCAN+rVV10 single point of a capacitor with spin in VASP (60 atoms): 1,165 s on 32 vCPUs (AMD EPYC).", "TASK single point of a capacitor in VASP (60 atoms): 389 s on 32 vCPUs (AMD EPYC).", "r²SCAN+rVV10 band edges and Berry phase of a crystal that repeats the film's middle in VASP (5 atoms): 84 s on 32 vCPUs (AMD EPYC)."]}